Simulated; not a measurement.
{"formula": "NaPu4Cl10", "space_group": "I4/m", "property": "orbital make-up of the electronic states", "method": {"name": "r²SCAN+U (U = 1 eV on Pu), with Löwdin's projections of the states", "program": "dft", "known_error": "We haven't tested it with a U on an f shell, and without a U another choice of orbitals often changes a share by 10 to 60% of itself, and typically moves a centre by 0.1 eV, or by 0.3 for an early metal's d and 0.7 for a metal's p."}, "notes": ["The DFT code projects the states on free atoms' orbitals, made orthogonal by Löwdin's method, and our own script averages over energy, so counts and shares are approximate.", "A shell's centre is the mean energy of the middle 80% of its filled states, over all its element's atoms, and its marks are the means around their 10% and 90% points. Its count includes its share of the bonds, so a formally empty shell has one too.", "Energies are from the Fermi level, and states are counted down to −12 eV, or −17 for Pu 6d and Cl 3p. A shell may have gaps between its marks, so its centre is a mean and needn't be a level. Weight in a distant band can pull a mark far out, and the centre too.", "The U lowers the filled states of the shell that it acts on and raises the empty ones, so these figures depend on its size.", "In reality the 5f states of Pu are much changed by spin–orbit coupling and by correlation, which are left out, so their figures are only a rough guide.", "Densities of states are of both spins, and are converged to about 5%, except beside narrow peaks and in dips. Those at the Fermi level are averaged over about 0.1 eV, so beside a steep edge they take in its tail.", "The rest of the states lies in shells that aren't named, such as most elements' outer s, or in no orbital, as between the atoms. Most metals' empty p shells aren't projected on, so their neighbours' counts and shares take in part of that weight.", "The d shell of Pu is wide enough to take in part of the neighbours' states, so its weight in the filled states and at the Fermi level can be too high.", "The remaining notes are on the crystal's structure and ground state.", "In our tests, r²SCAN+U put plutonium's dihalides, Pu₂Cl₅ and Pu₂Br₅ 40 to 110 meV per atom below mixtures of the metal and the trihalide. That is doubtful, since a study of the phase diagram of Pu and PuCl₃ found no lower chloride (Los Alamos report LADC-5728).", "The ground state's moments on plutonium are the spins alone, without the orbital moments that spin–orbit coupling brings. The real moments on plutonium, and their order, may be quite different, and in many such metals they vanish.", "r²SCAN+U can choose the wrong magnetic order, or give one to a crystal that really has none."], "caution": "The crystal's structure or ground state is in some doubt; see the notes after the results.", "structure": {"cell": {"a": 10.863, "c": 6.869}, "sites": [["Na", "2a", 0, 0, 0], ["Pu", "8h", 0.2034, 0.3977, 0], ["Cl", "4d", 0, 0.5, 0.25], ["Cl", "16i", 0.0995, 0.2025, 0.2516]], "relaxed_in": "r²SCAN+U (U = 1 eV on Pu)", "starting_structure": "a calculated one from the Alexandria database"}, "values": {"filled_shells": {"Pu 6d": {"electrons_per_atom": 1.0, "centre_eV": -6.07, "lower_mark_eV": -6.8, "upper_mark_eV": -4.8}, "Pu 5f": {"electrons_per_atom": 5.8, "centre_eV": -0.89, "lower_mark_eV": -1.6, "upper_mark_eV": -0.2}, "Cl 3p": {"electrons_per_atom": 5.4, "centre_eV": -5.58, "lower_mark_eV": -6.6, "upper_mark_eV": -4.6}}, "states_at_the_fermi_level_per_eV_per_atom": 0.82, "mean_states_per_eV_per_atom_in_ranges_from_the_fermi_level": {"−1.5 to 0 eV": 1.02, "−0.3 to 0 eV": 0.66, "0 to 0.3 eV": 0.23, "0 to 1.5 eV": 0.24}, "shares_at_the_fermi_level_percent": {"Pu 5f": 97, "Cl 3p": 2, "Pu 6d": 1, "the rest": 1}, "states_at_the_fermi_level_per_eV_per_atom_of_its_element": {"Pu 6d": 0.027, "Pu 5f": 2.96, "Cl 3p": 0.022}}, "ground_state": {"method": "r²SCAN+U", "program": "dft", "energy_above_hull_meV_per_atom": 0, "magnetic_order": "ferromagnetic", "kind_of_order_is_decided_in_this_method": false}, "notes_on_the_results": {"notes": ["Within 1.5 eV of the Fermi level the density of states, per eV and atom and averaged over about 0.1 eV, is highest (3.12) at −1.20 eV. It stays above half of that from −1.33 to −1.07 eV. Unaveraged, it is under 0.002, as in a gap or a very light band, from about +0.18 to +0.93 eV.", "The remaining notes are on the crystal's structure and ground state.", "The lowest calculated mixture of competing phases rests on the fitted energy of Pu, with which that metal's compounds can be off by 1 eV for each of its atoms. Alloys and other metal-rich compounds of Pu are left out in r²SCAN+U, and one of them might lower the mixture.", "The magnetic order is undecided, since the lowest states are too close to rank with confidence.", "In its magnetic order, a distortion strains the crystal by up to 0.6%, which is averaged out in the structure that is given.", "The electrons with a U may settle in several states, and this is the lowest that a search found in this cell.", "The ground state's Fermi level lies about 0.1 eV below a gap of about 0.8 eV, with 1 hole between them for every 15 atoms.", "The crystal comes out as a metal with its U, which suits insulators: a U favours moments, and an order of charges or orbitals that would open a gap can be missed."]}, "run_times": {"this_property": ["r²SCAN+U single point with density of states (15 atoms, 150 k-points, 891-point k-mesh for the density of states, spin-polarised): 6.1 min on 16 vCPUs (Intel Xeon)."]}}